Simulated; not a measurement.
{"formula": "Sr2PdSb2", "space_group": "C2/m", "property": "electric field gradients and quadrupole couplings", "method": {"name": "r²SCAN+rVV10", "program": "our DFT code", "known_error": "In our tests on 74 crystals, 83 quadrupole couplings of various elements lay typically 10% from the measured ones, and within 25% four times in five, though small ones can be far off."}, "notes": ["The gradients are for atoms at rest. Vzz is the tensor's principal value of largest size. A coupling is the size of eQVzz/h, for the isotope's tabulated quadrupole moment Q (Stone, IAEA, INDC(NDS)-0833, 2021). A site's number counts its element's sites in the structure's order.", "Spin–orbit coupling is left out, which can move the gradients at and beside Sb. In our tests it moved some heavy elements' by next to nothing, and Bi's in Bi₂Se₃ by over half.", "The gradient at Pd is what is left of large parts that cancel. In our repeats of gradients over 0.3 × 10²¹ V/m² that passed our other checks, our DFT code's and VASP's sizes differed by over a quarter at 3 of 36 sites of Pd and 12 of 55 of Pt."], "caution": "Some of these results are doubtful; see the notes after them.", "structure": {"cell": {"a": 11.715, "b": 4.706, "c": 11.923, "beta": 117.06}, "sites": [["Sr", "4i", 0.0898, 0, 0.3993], ["Sr", "4i", 0.3003, 0, 0.8595], ["Pd", "4i", 0.4329, 0, 0.1868], ["Sb", "4i", 0.0388, 0, 0.9027], ["Sb", "4i", 0.3692, 0, 0.379]], "relaxed_in": "r²SCAN+rVV10", "starting_structure": "a calculated one from the Alexandria database"}, "values": {"sites": {"Sr1": {"Vzz_1e21_V_per_m2": -3.19, "asymmetry": 0.27, "isotope": "87Sr", "quadrupole_coupling_size_MHz": 23.5, "highest_NQR_line_MHz": 3.9}, "Sr2": {"Vzz_1e21_V_per_m2": -2.5, "asymmetry": 0.28, "isotope": "87Sr", "quadrupole_coupling_size_MHz": 18.4, "highest_NQR_line_MHz": 3.05}, "Pd": {"Vzz_1e21_V_per_m2": 12.6, "asymmetry": 0.12, "isotope": "105Pd", "quadrupole_coupling_size_MHz": 201, "highest_NQR_line_MHz": 60.0}, "Sb1": {"Vzz_1e21_V_per_m2": 30.1, "asymmetry": 0.32, "Vzz_axis": "towards a neighbouring Sb", "isotope": "121Sb", "quadrupole_coupling_size_MHz": 395, "highest_NQR_line_MHz": 116}, "Sb2": {"Vzz_1e21_V_per_m2": 37.3, "asymmetry": 0.29, "Vzz_axis": "at 75° to its shortest bond (to Pd)", "isotope": "121Sb", "quadrupole_coupling_size_MHz": 490, "highest_NQR_line_MHz": 145}}}, "ground_state": {"method": "r²SCAN+rVV10", "program": "our DFT code", "energy_above_hull_meV_per_atom": 37, "magnetic_order": "none"}, "notes_on_the_results": {"notes": ["By Löwdin's projections, Sb1's p orbital along the axis of Vzz holds 0.98 electrons, and the two across it 1.35 each on average; Sb2's p orbital along the axis of Vzz holds 0.99 electrons, and the two across it 1.37 each on average. These counts move charge from anions to cations, so they compare only between sites with like neighbours, and to about 0.03 electron. In our tests such counts followed large changes of a gradient, but not always those of about 10%.", "At Sr1, Sr2 and Pd, a coarser mesh of k-points may change the gradient by up to a quarter, or by 0.04 × 10²¹ V/m² where it is small."]}, "run_times": {"this_property": ["Our DFT code, r²SCAN+rVV10 single point with electric field gradients, 2 runs (10 atoms): 27 s (800 k-points) and 39 s (1,512 k-points) on 16 vCPUs (AMD EPYC).", "Our DFT code, r²SCAN+rVV10 single point (10 atoms, 384 k-points): 26 s on 16 vCPUs (AMD EPYC).", "Together these used 25 vCPU-minutes."]}}